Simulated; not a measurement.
{"formula": "Hf6RhAs2", "space_group": "P-62m", "property": "plasma frequency and Fermi velocity", "method": {"name": "r²SCAN", "program": "The DFT code and BoltzTraP2 26.3.1", "known_error": "In our tests on 28 metals, its plasma frequencies missed the measured ones by 13% in the median and were mostly too high, most of all in the magnets Fe and FeSn, at 1.7 and 2.6 times the measured."}, "notes": ["BoltzTraP2 interpolated the bands from 120 irreducible k-points. The sums over the Fermi surface are at 300 K, without spin–orbit coupling. The plasma frequency is Drude's, unscreened. All electrons are taken to have one mean free path λ, which isn't calculated. Correlations that make electrons heavier are left out."], "structure": {"cell": {"a": 7.517, "c": 3.537}, "sites": [["Hf", "3f", 0.4105, 0, 0], ["Hf", "3g", 0.7439, 0, 0.5], ["Rh", "1a", 0, 0, 0], ["As", "2d", "1/3", "2/3", 0.5]], "relaxed_in": "r²SCAN", "starting_structure": "a calculated one from the Open Quantum Materials Database"}, "values": {"plasma_frequency_eV": 3.66, "rms_fermi_velocity_1e5_m_per_s": 4.35, "resistivity_times_mean_free_path_1e-16_ohm_m2": 16.3, "lowest_plasma_frequency_eV": 2.19, "highest_plasma_frequency_eV": 5.53, "resistivity_times_mean_free_path_along_best_axis_1e-16_ohm_m2": 7.38, "resistivity_times_mean_free_path_along_worst_axis_1e-16_ohm_m2": 40.9}, "ground_state": {"method": "r²SCAN", "program": "dft", "energy_above_hull_meV_per_atom": 32, "magnetic_order": "none"}, "notes_on_the_results": {"notes": ["The plasma frequency is 2.19 eV in the ab plane and 5.53 along c, with a root mean square of 3.66. On their own k-mesh, these sums have 0.52 states per eV and atom at the Fermi level.", "The resistivity times λ is 40.9 × 10⁻¹⁶ Ω m² in the ab plane and 7.38 along c, with a harmonic mean of 16.3."]}, "run_times": {"this_property": ["r²SCAN single point with band energies, 2 runs (9 atoms, 297 k-points): 64 s (bands at 49 k-points) and 1.8 min (bands at 120 k-points) on 4 vCPUs (Intel Xeon).", "r²SCAN single point with band energies (9 atoms, 297 k-points, bands at 320 k-points): 25 s on 16 vCPUs (AMD EPYC).", "BoltzTraP2, band interpolation and Boltzmann transport, 2 runs (9 atoms, 7 bands): 3 s (49 irreducible k-points) and 4 s (120 irreducible k-points) on 4 vCPUs (AMD EPYC).", "Together these used 18 vCPU-minutes."]}}